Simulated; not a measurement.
{"formula": "Sr2NiPt3Sn4", "space_group": "P-4m2", "property": "plasma frequency and Fermi velocity", "method": {"name": "r²SCAN", "program": "The DFT code and BoltzTraP2 26.3.1", "known_error": "In our tests on 28 metals, its plasma frequencies missed the measured ones by 13% in the median and were mostly too high, most of all in the magnets Fe and FeSn, at 1.7 and 2.6 times the measured."}, "notes": ["BoltzTraP2 interpolated the bands from 228 irreducible k-points. The sums over the Fermi surface are at 300 K, without spin–orbit coupling. The plasma frequency is Drude's, unscreened. All electrons are taken to have one mean free path λ, which isn't calculated. Correlations that make electrons heavier are left out."], "values": {"plasma_frequency_eV": 4.49, "rms_fermi_velocity_1e5_m_per_s": 6.19, "resistivity_times_mean_free_path_1e-16_ohm_m2": 15.5, "lowest_plasma_frequency_eV": 3.03, "highest_plasma_frequency_eV": 5.07, "resistivity_times_mean_free_path_along_best_axis_1e-16_ohm_m2": 11.8, "resistivity_times_mean_free_path_along_worst_axis_1e-16_ohm_m2": 43.7}, "structure": {"cell": {"a": 4.61, "c": 10.677}, "sites": [["Sr", "2g", 0, 0.5, 0.2427], ["Ni", "1a", 0, 0, 0], ["Pt", "1b", 0.5, 0.5, 0], ["Pt", "2g", 0, 0.5, 0.631], ["Sn", "1c", 0.5, 0.5, 0.5], ["Sn", "1d", 0, 0, 0.5], ["Sn", "2g", 0, 0.5, 0.8815]], "relaxed_in": "r²SCAN", "starting_structure": "a calculated one from the Alexandria database"}, "ground_state": {"method": "r²SCAN", "program": "dft", "energy_above_hull_meV_per_atom": 20, "magnetic_order": "none"}, "notes_on_the_results": {"notes": ["The plasma frequency is 5.07 eV in the ab plane and 3.03 along c, with a root mean square of 4.49. On their own k-mesh, these sums have 0.46 states per eV and atom at the Fermi level.", "The resistivity times λ is 11.8 × 10⁻¹⁶ Ω m² in the ab plane and 43.7 along c, with a harmonic mean of 15.5."]}, "run_times": {"this_property": ["r²SCAN single point with band energies (10 atoms, 196 k-points, bands at 40 k-points): 30 s on 4 vCPUs (AMD EPYC).", "r²SCAN single point with band energies, 4 runs (10 atoms, 196 k-points): from 13 s (bands at 105 k-points) to 41 s (bands at 320 k-points) on 16 vCPUs (AMD EPYC), summing to 1.8 min.", "BoltzTraP2, band interpolation and Boltzmann transport, 3 runs (10 atoms): from 6 s (7 bands, 40 irreducible k-points) to 10 s (8 bands, 105 irreducible k-points) on 4 vCPUs (AMD EPYC), summing to 25 s.", "Together these used 32 vCPU-minutes."]}}